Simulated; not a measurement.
{"property": "capture of carriers at a defect's level", "host": "silicon", "formula": "Si", "space_group": "Fd-3m", "defect": "Au on a site of Si", "symbol": "Au_Si", "level": "(0/-1)", "series": ["Capture at the levels of Au_Si in silicon", "Capture at the (0/-1) level of Au_Si in silicon, alone and with a neighbouring defect", "Capture at the (0/-1) level of defects on a site of Si in silicon", "Capture at the (0/-1) level of Au on a group-IV site, in several hosts"], "method": "Every value is calculated by DFT, and not measured, in our plane-wave PAW DFT code. Each is under its method's name: the screened hybrid HSE06; DD-r²SCAN, which is r²SCAN with a share of 1/ε∞ = 0.089 of unscreened exact exchange; the middle-range hybrid HISS; or plain r²SCAN, whose gap is too narrow. The cell has 216 sites, on r²SCAN's lattice, with a shifted 2×2×2 k-mesh and smooth cutoffs centred on 330 eV (HSE06 and HISS) and 420 eV (DD-r²SCAN and r²SCAN). Each charge's start came from a search of many sites, shapes and spins in r²SCAN and HSE06, on an earlier build. HSE06 relaxed those starts. To find two states that a downhill path joins, one charge's structure is then given the other charge and relaxed. Each method relaxed both states at those spins, and followed each along the line through the minima, with closed shells kept unpolarised. Lower electronic states were searched for at both minima's structures, and not at the other points. The points take a looser SCF tolerance than the default, which moved a test's energy by under 0.2 meV. Where the carrier leaves its orbital on the defect, the difference of the two curves is extended as a straight line. Levels have Kumagai and Oba's correction (Phys. Rev. B 89, 195205), and count from that method's own band edges. Cross-sections follow Alkauskas, Yan and Van de Walle (Phys. Rev. B 90, 075202), on each method's anharmonic curves. All take HSE06's electron–phonon coupling with the bands within 26 meV of the edge, uncorrected for the cell's charge, and a point charge's Sommerfeld factor at HSE06's harmonic mean mass. That analysis is by our own code. There is no spin–orbit coupling, dispersion term, vibrational entropy or narrowing of the gap by vibrations.", "lab_check": {"result": "This kind missed most of the marks that were set before it was compared with measurements. Only its levels passed. The figures are HSE06's, mostly for Si, Ge and GaN, and no gate oxide or silicon nitride was checked.", "levels": "Passed in HSE06 and DD-r²SCAN, and missed in the other two. 55 of 57 were found, and missed by 0.13 eV on average (10% of the gap), and by up to 0.67. DD-r²SCAN's missed by 0.13, HISS's by 0.18 and r²SCAN's by 0.28. Differences within a host missed by 0.14 eV, which is 90% of their mean size, though those over 0.2 eV had the right sign in 93% of pairs. The only three in oxides (Ga₂O₃ and ZnO) were all about 0.4 eV too shallow (34 to 71% of their depth). HSE06's gaps of GaN and AlN are 8% too narrow, and the other hybrids' 5 to 16% too wide. Oxides' gaps may be further off.", "relaxation_energies": "Missed. 20 were too large by 0.17 eV on average (53% of the measured mean), as an offset and not a factor, and the other hybrids' were larger still. In GaN about 0.07 eV of that comes from how the measured ones are defined. Changes within a host were good to 28%, and those over 0.1 eV had the right sign in 96% of pairs. Ten phonon energies were 37% too low, largely as they leave out the ions beyond the cell.", "light": "Missed. All 16 energies were too low, by 0.45 eV on average (17%; DD-r²SCAN's missed by 12% and HISS's by 11%) and by up to 1.3 in ZnO, though changes over 0.2 eV within a host all had the right sign. Ten widths in GaN were within 11% on average, but their order was unreliable.", "cross_sections": "Missed badly. 30 of 44 got a value. The 16 that release under three times their relaxation energy were off by a median factor of 10, and by up to 10⁵. The other 14 were off by a median factor of about 6,000, and by up to 10¹⁰ or more, nearly all too low, as were all 7 at attractive centres.", "barriers": "Missed. The cross-sections' own had a value for only 11, which missed by 0.02 eV on average, or as much as their size. Of the 16 classical barriers on the curves, 8 were under 0.1 eV, and the rest were 0.12 to 2.3 eV. So a high barrier or a small cross-section here doesn't show that the real capture is slow."}, "known_error": "A random sample, of 69 levels of 25 defects, was repeated in HSE06 in a cell about twice as large, at one k-point. In gaps over 2 eV the levels moved by 0.3% of the gap on average, the relaxation energies by 1.5% of their mean and the barriers by 5% of theirs. In narrower gaps those were 1.3%, 7% and 27%, the last mostly in a few cases. Cross-sections typically moved under twofold, but at worst by over 10⁵ (in Ge). By the later, fuller set of those repeats, about one in nine distances between the minima, and one in seven Huang–Rhys factors, moved by 10% or more. Searching 26 crossings in all coordinates changed their barriers by about 20% of their mean, and lowered 5 by over 0.1 eV. In a small cell, VASP's HSE06 repeated 172 sums of the two relaxation energies to 0.3% of their mean in the wider gaps, and to 0.5% in the narrower. In one more it ended in another electronic state, and was 55% higher. A barrier that rests on an extended curve is rough. Searching 61 defects again, with three times the random moves, found a lower state at 7 of their 183 stable charges (4%).", "definitions": "Q is the mass-weighted distance along the straight line from the higher charge's minimum (x = 0) to the lower's (x = 1). A charge's relaxation energy is its energy at the other's structure above its own minimum. Its phonon energy is from the cell's curvature along Q about that minimum, and its Huang–Rhys factor counts the phonons in its relaxation. A barrier on the curves is the least classical energy at which the two states meet, with the carrier at its band's edge. Tunnelling or a crossing off the line can make a real activation energy far lower, and a repulsive centre's field adds to it. Marcus's is (released − λ)²/4λ, for the mean relaxation energy λ, where the two are within twofold. A capture is inverted if it releases more than the final charge's relaxation energy. Light's energies are vertical ones, between the level and that band's edge. They're given where they lie in the gap and both charges keep the carrier on the defect, and don't show that it glows. A width is at half height, for a Gaussian. It takes one vibration along the line for all those in the cell, and so is narrower than they would give wherever soft and stiff ones both take part. A cross-section is for direct capture by many phonons alone, into one final structure, and is the coefficient over √(3kT/m), with the density-of-states mass. It leaves out capture through excited or hydrogen-like states, other vibrations, Auger capture and light, so a real one can be far larger. The carrier is taken to be in its band, though many oxides trap holes by themselves. A host's atom between the sites, with an empty site beside it, has sometimes just swung aside by about 1 Å, with its bonds whole. A small v is a vacancy.", "notes_with_values_in_HSE06_unless_they_name_another_method": ["Some of these results are doubtful; see the notes after them."], "band_gap_eV": {"HSE06": 1.14, "DD-r²SCAN": 1.15, "HISS": 1.42, "r²SCAN": 0.77}, "level_above_valence_band_eV": {"HSE06": 0.61, "DD-r²SCAN": 0.62, "HISS": 0.77, "r²SCAN": 0.46}, "distance_between_the_minima_u½Å": {"HSE06": 1.98, "DD-r²SCAN": 2.06, "HISS": 2.19, "r²SCAN": 1.44}, "longest_move_of_an_atom_Å": {"HSE06": 0.1, "DD-r²SCAN": 0.11, "HISS": 0.12, "r²SCAN": 0.08}, "states": [{"charge": 0, "net_spin_μB": 1, "structure_in_HSE06": "One Au lies on a 4-fold site of Si, with 4 Si at 2.39 to 2.44 Å.", "relaxation_energy_eV": {"HSE06": 0.13, "DD-r²SCAN": 0.12, "HISS": 0.16, "r²SCAN": 0.07}, "phonon_energy_meV": {"HSE06": 17, "DD-r²SCAN": 16, "HISS": 17, "r²SCAN": 19}, "Huang_Rhys_factor": {"HSE06": 7.5, "DD-r²SCAN": 7.5, "HISS": 9.4, "r²SCAN": 3.8}}, {"charge": -1, "net_spin_μB": 0, "structure_in_HSE06": "One Au lies on a 4-fold site of Si, with 4 Si at 2.39 Å.", "relaxation_energy_eV": {"HSE06": 0.13, "DD-r²SCAN": 0.12, "HISS": 0.14, "r²SCAN": 0.1}, "phonon_energy_meV": {"HSE06": 17, "DD-r²SCAN": 16, "HISS": 16, "r²SCAN": 20}, "Huang_Rhys_factor": {"HSE06": 7.7, "DD-r²SCAN": 7.8, "HISS": 9.0, "r²SCAN": 4.9}}], "electron_capture": {"reaction": "Au_Si(0) + e⁻ → Au_Si(-1)", "centre": "neutral", "energy_released_eV": {"HSE06": 0.53, "DD-r²SCAN": 0.53, "HISS": 0.65, "r²SCAN": 0.31}, "barrier_rests_on_an_extended_curve_in": "DD-r²SCAN and HISS", "barrier_on_the_curves_eV": {"HSE06": "not found, as too few points count", "DD-r²SCAN": 0.39, "HISS": 0.5, "r²SCAN": "not found, as too few points count"}, "Marcus's_barrier_eV": {"HSE06": 0.32, "DD-r²SCAN": 0.35, "HISS": 0.42, "r²SCAN": 0.15}, "emitted_light_eV": {"HSE06": 0.4, "DD-r²SCAN": 0.41, "HISS": 0.51, "r²SCAN": 0.21}, "its_width_at_0_K_eV": {"HSE06": 0.11, "DD-r²SCAN": 0.1, "HISS": 0.11, "r²SCAN": 0.1}, "absorbed_light_that_frees_the_carrier_eV": {"HSE06": 0.66, "DD-r²SCAN": 0.65, "HISS": 0.81, "r²SCAN": 0.38}, "direct_multiphonon_cross_section_at_300_K_cm²": {"DD-r²SCAN": 1.5e-21, "HISS": 3.4e-23}, "its_range_among_the_hybrids_in_decades": 1.6, "in_HSE06": {"coupling_eV_per_u½Å": 0.0025, "coupling_taken_at": "Au_Si(0)", "Sommerfeld_factor_at_300_K": 1.0}}, "hole_capture": {"reaction": "Au_Si(-1) + h⁺ → Au_Si(0)", "centre": "attractive", "energy_released_eV": {"HSE06": 0.61, "DD-r²SCAN": 0.62, "HISS": 0.77, "r²SCAN": 0.46}, "barrier_rests_on_an_extended_curve_in": "HSE06, DD-r²SCAN and HISS", "barrier_on_the_curves_eV": {"HSE06": "0.4 to 0.8, by where the extension begins", "DD-r²SCAN": 0.47, "HISS": 0.58, "r²SCAN": "not found, as the level stops moving"}, "Marcus's_barrier_eV": {"HSE06": 0.44, "DD-r²SCAN": 0.51, "HISS": 0.63, "r²SCAN": 0.41}, "emitted_light_eV": {"HSE06": 0.48, "DD-r²SCAN": 0.5, "HISS": 0.61, "r²SCAN": 0.39}, "its_width_at_0_K_eV": {"HISS": 0.12}, "absorbed_light_that_frees_the_carrier_eV": {"HSE06": 0.73, "DD-r²SCAN": 0.74, "HISS": 0.91, "r²SCAN": 0.56}, "doubts_on_the_cross_section": "An attractive centre often captures much faster through its hydrogen-like states.", "direct_multiphonon_cross_section_at_300_K_cm²": {"DD-r²SCAN": 2.6e-19, "HISS": 9.7e-21}, "its_range_among_the_hybrids_in_decades": 1.4, "in_HSE06": {"coupling_eV_per_u½Å": 0.019, "coupling_taken_at": "Au_Si(0)", "Sommerfeld_factor_at_300_K": 6.9}}, "agreement_between_methods": {"the_level_lies": {"in the gap's upper half": "HSE06, DD-r²SCAN, HISS and r²SCAN"}, "the_lower_barrier_on_the_curves_is": {"the electron's": "DD-r²SCAN and HISS"}, "the_electron's_capture_is": {"inverted": "HSE06, DD-r²SCAN, HISS and r²SCAN"}, "the_hole's_capture_is": {"inverted": "HSE06, DD-r²SCAN, HISS and r²SCAN"}, "range_of_λ_among_the_hybrids_as_percent_of_its_mean": 22}, "atoms_in_HSE06": {"orbital_that_takes_the_carrier": "By Löwdin's projections at x = 0.5 and one k-point, which can make like atoms differ, it has 22% on Si4 (mostly p), 17% on Si3 (mostly p) and 10% on Au1 (mostly d), and 8% on the half of the atoms that is furthest from the defect.", "bonds_and_near_distances_that_change_most_Å_from_0_to_-1": ["Si4–Au1 2.439 → 2.390", "Si3–Au1 2.439 → 2.390", "Si5–Si4 2.328 → 2.298", "Si6–Si3 2.328 → 2.298", "Si8–Si6 2.353 → 2.328", "Si5–Si7 2.353 → 2.328"], "columns": "atom | place at x = 0, in Å from the defect's middle | move to x = 1, in Å | moments at x = 0 and 1, in μB", "nearest_atoms": ["Au1 | 0.00 0.00 0.00 | 0.00 0.09 0.00 | 0.19 0.00", "Si1 | -1.51 -1.18 1.44 | 0.06 0.03 0.01 | 0.03 0.00", "Si2 | 1.51 -1.17 -1.44 | -0.06 0.03 -0.01 | 0.03 0.00", "Si3 | 1.45 1.40 1.38 | 0.00 -0.07 0.07 | 0.14 0.00", "Si4 | -1.44 1.40 -1.38 | 0.00 -0.08 -0.06 | 0.14 0.00", "Si5 | -2.77 0.07 -2.76 | -0.04 0.01 -0.06 | 0.04 0.00", "Si6 | 2.77 0.07 2.76 | 0.04 0.01 0.06 | 0.04 0.00", "Si7 | -4.11 1.46 -4.10 | -0.03 0.00 -0.04 | 0.03 0.00", "Si8 | 4.11 1.46 4.10 | 0.03 0.00 0.04 | 0.03 0.00"]}, "curves_in_HSE06": {"columns": "x | Q in u½Å | the cell's energy in eV above its own minimum, of Au_Si(0) | of Au_Si(-1). Brackets mark a point that the curve leaves out, as one charge's electrons are changing their state there or before it, and a dash one that wasn't obtained.", "points": ["-4.97 | -9.84 | (2.587) | –", "-4.20 | -8.32 | (1.801) | –", "-2.11 | -4.18 | (0.413) | (0.795)", "-1.02 | -2.02 | 0.141 | 0.513", "0.00 | 0.00 | 0.000 | 0.129", "0.25 | 0.50 | 0.009 | 0.073", "0.50 | 0.99 | 0.034 | 0.032", "0.75 | 1.49 | 0.076 | 0.008", "1.00 | 1.98 | (0.128) | 0.000", "2.04 | 4.04 | (0.256) | 0.142", "3.13 | 6.21 | – | 0.602", "4.25 | 8.41 | – | 1.400", "5.42 | 10.74 | – | 2.597"]}, "host_crystal": {"primitive_cell_Å": ["0.0000 2.7221 -2.7221", "-2.7221 -2.7221 0.0000", "0.0000 2.7221 2.7221"], "supercell_matrix": [[-3, -6, -3], [-3, 0, 3], [-3, 0, -3]], "nearest_image_Å": 16.3, "means_over_directions_in_HSE06": {"optical_permittivity": 11.22, "static_permittivity": 11.2}, "masses_of_one_band_and_valley_in_HSE06": {"electron": {"density_of_states": 0.32, "harmonic_mean": 0.26}, "hole": {"density_of_states": 0.57, "harmonic_mean": 0.22}}}, "notes_on_the_results": {"notes_with_values_in_HSE06_unless_they_name_another_method": ["The search's lowest Au_Si(0) in HSE06 had three unpaired electrons. A distorted one with a single unpaired electron was chosen by hand instead, as the likelier real state.", "In the search for starts Au_Si(-1) had another spin within 0.1 eV, so its spin is undecided.", "At the other charge's structure Au_Si(-1) has a lower electronic state than the one whose values are given: by 0.05 eV in HISS (net spin 0 μB).", "In HSE06 the range of the hole's barrier includes an extension from a point at which two orbitals seem to mix, which tends to be too high.", "In HSE06 and DD-r²SCAN the carrier changes its orbital on the defect between the minima. The curves keep to one orbital, so barriers beyond that change are less sure.", "In r²SCAN the level stops moving along the line before it reaches the valence band. An excited state, which an extended curve may follow, or other motions could still take it there, so this doesn't show that holes are captured slowly.", "In r²SCAN the curves leave out one or more points at or between the minima, from where the energy or slope breaks from their trend, so barriers beyond that are less sure."]}, "run_times": ["HSE06 relaxation and search for lower electronic states in our DFT code, 3 runs (216 atoms): 31 to 46 s each on one H200.", "HSE06 in our DFT code: both charges' relaxations, the points of both curves, and the searches for lower electronic states (216 atoms): 413 s on one H200.", "HSE06 relaxation of the perfect supercell, and band edges in the primitive cell, in our DFT code (216 atoms): 14 s on one H100.", "HSE06 electron–phonon couplings with the band edges in our DFT code (216 atoms): 261 s on one H200.", "DD-r²SCAN in our DFT code: both charges' relaxations, the points of both curves, and the searches for lower electronic states (216 atoms): 674 s on one H200.", "DD-r²SCAN relaxation of the perfect supercell, and band edges in the primitive cell, in our DFT code (216 atoms): 18 s on one H100.", "HISS in our DFT code: both charges' relaxations, the points of both curves, and the searches for lower electronic states (216 atoms): 409 s on one H200.", "HISS relaxation of the perfect supercell, and band edges in the primitive cell, in our DFT code (216 atoms): 37 s on one H200.", "r²SCAN in our DFT code: both charges' relaxations, the points of both curves, and the searches for lower electronic states (216 atoms): 1,718 s on 32 vCPUs (AMD EPYC).", "r²SCAN relaxation of the perfect supercell, and band edges in the primitive cell, in our DFT code (216 atoms): 38 s on 32 vCPUs (AMD EPYC)."]}